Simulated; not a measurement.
{"formula": "La3Sc5O12", "space_group": "Ia-3d", "property": "Bader charges", "method": {"name": "r²SCAN, with Bader's analysis of the density", "program": "our DFT code", "known_error": "In our tests on over 100 crystals, our DFT code's and VASP's mean charges of an element differed by 0.01 e in the median, and by about 0.3 e at most, in perchlorates, where our DFT code's match a calculation with all the electrons."}, "notes": ["Sites are numbered by element in the order of the structure's list, and are given only where an element's atoms differ by 0.05 e or more.", "A Bader charge is not an oxidation state: in a salt it's usually smaller, and in an alloy it also counts how the atoms share the space.", "Our own script averages the atoms' charges, and gives any maximum of the density on a bond between two like atoms of a non-metal or metalloid to those atoms.", "The remaining notes are on the crystal's structure and ground state.", "The gap in r²SCAN is typically 20 to 30% too narrow, by our tests."], "structure": {"cell": {"a": 13.16}, "sites": [["La", "24c", 0.125, 0, 0.25], ["Sc", "16a", 0, 0, 0], ["Sc", "24d", 0.375, 0, 0.25], ["O", "96h", 0.0269, 0.0541, 0.6503]], "relaxed_in": "r²SCAN", "starting_structure": "a calculated one from the Alexandria database"}, "values": {"mean_charges_e": {"La": 2.17, "Sc": 2.04, "O": -1.39}, "charges_of_unlike_sites_e": {"Sc1": 2.12, "Sc2": 1.99}, "mean_basin_volumes_Å3": {"La": 18.1, "Sc": 9.4, "O": 15.3}}, "ground_state": {"method": "r²SCAN", "program": "our DFT code", "energy_above_hull_meV_per_atom": 81, "magnetic_order": "none"}, "run_times": {"this_property": ["Our DFT code, r²SCAN single point with Bader charges (80 atoms, 32 k-points): 30 s on 16 vCPUs (AMD EPYC)."]}}